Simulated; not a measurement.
{"formula": "Ni2RhBi4", "space_group": "C2/m", "property": "electric field gradients and quadrupole couplings", "method": {"name": "r²SCAN", "program": "our DFT code", "known_error": "In our tests on 74 crystals, 83 quadrupole couplings of various elements lay typically 10% from the measured ones, and within 25% four times in five, though small ones can be far off."}, "notes": ["The gradients are for atoms at rest. Vzz is the tensor's principal value of largest size. A coupling is the size of eQVzz/h, for the isotope's tabulated quadrupole moment Q (Stone, IAEA, INDC(NDS)-0833, 2021, and for Bi arXiv:2503.19488). A site's number counts its element's sites in the structure's order. The gradients are calculated with harder PAW data than usual, which can change the gradients at elements other than Bi by about a tenth.", "Spin–orbit coupling is left out, which can move the gradients at and beside Bi. In our tests it moved some heavy elements' by next to nothing, and Bi's in Bi₂Se₃ by over half.", "The gradient at Ni is less sure than the known error says. In our repeats of gradients over 0.3 × 10²¹ V/m² that passed our other checks, our DFT code's and VASP's sizes differed by over a quarter at 17 of 48 sites of Ni and 12 of 44 of Ir, against 4% of all others."], "caution": "Some of these results are doubtful; see the notes after them.", "values": {"sites": {"Ni": {"Vzz_1e21_V_per_m2": -1.67, "asymmetry": 0.86, "isotope": "61Ni", "quadrupole_coupling_size_MHz": 6.54, "highest_NQR_line_MHz": 3.65}, "Rh": {"Vzz_1e21_V_per_m2": -2.36, "asymmetry": 0.55}, "Bi1": {"Vzz_1e21_V_per_m2": 19.7, "asymmetry": 0.84, "Vzz_axis": "at 37° to its shortest bond (to Ni)", "isotope": "209Bi", "quadrupole_coupling_size_MHz": 201, "highest_NQR_line_MHz": 31.5}, "Bi2": {"Vzz_1e21_V_per_m2": 39.8, "asymmetry": 0.26, "Vzz_axis": "at 88° to its shortest bond (to Ni)", "isotope": "209Bi", "quadrupole_coupling_size_MHz": 406, "highest_NQR_line_MHz": 67.3}}}, "structure": {"cell": {"a": 12.994, "b": 4.034, "c": 6.922, "beta": 121.08}, "sites": [["Ni", "4i", 0.2506, 0, 0.2575], ["Rh", "2a", 0, 0, 0], ["Bi", "4i", 0.1303, 0, 0.4699], ["Bi", "4i", 0.3705, 0, 0.0425]], "relaxed_in": "r²SCAN", "starting_structure": "a calculated one from the Alexandria database"}, "ground_state": {"method": "r²SCAN", "program": "our DFT code", "energy_above_hull_meV_per_atom": 41, "magnetic_order": "none"}, "notes_on_the_results": {"notes": ["By Löwdin's projections, Bi1's p orbital along the axis of Vzz holds 1.04 electrons, and the two across it 1.12 each on average; Bi2's p orbital along the axis of Vzz holds 0.99 electrons, and the two across it 1.12 each on average. These counts move charge from anions to cations, so they compare only between sites with like neighbours, and to about 0.03 electron. In our tests an imbalance of under 0.2 electron followed the gradient poorly.", "At Ni and Rh, a coarser mesh of k-points may change the gradient by up to a quarter, or by 0.04 × 10²¹ V/m² where it is small.", "Where the asymmetry is near 1, Vzz's sign and axis say little."]}, "run_times": {"this_property": ["Our DFT code, r²SCAN single point with electric field gradients, 2 runs (7 atoms, 800 eV cutoff): 59 s (1,323 k-points) and 1.7 min (2,560 k-points) on 16 vCPUs (AMD EPYC).", "Our DFT code, r²SCAN single point (7 atoms, 560 k-points): 38 s on 4 vCPUs (AMD EPYC).", "Together these used 45 vCPU-minutes."]}}